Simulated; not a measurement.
{"formula": "SrZrO3", "space_group": "Cmcm", "property": "phonon spectrum", "method": {"name": "harmonic phonons by finite displacements in r²SCAN", "program": "Our DFT code for the forces and phonopy 4.13 for the interpolation, with our own scripts for the force constants and sums", "known_error": "In our tests of r²SCAN, 11 of 136 crystals with a measured structure had an imaginary mode, and in 7 crystals whose lowest mode was at 20i to 73i cm⁻¹, VASP's lay within 9 cm⁻¹ of it."}, "notes": ["The force constants are from frozen waves at 6 distinct wavevectors, on a superlattice that is at least 11 Å across.", "The LO–TO splitting is from Born charges and ε∞ found by perturbation theory in our DFT code with r²SCAN.", "The zone's boundary is listed only where a wave doubles the cell.", "The dispersion's lines are in the reciprocal axes of the conventional cell, and run from Γ up to the wave that doubles the primitive cell. A point with * is interpolated, which is least sure for the lowest branches, and can make a real mode imaginary. At ζ = 0 the longitudinal modes have their shift for that direction.", "A negative frequency is an imaginary one.", "Wavevectors q are in the reciprocal axes of the conventional cell.", "The remaining notes are on the crystal's structure and ground state.", "A real form can lie above another if it is made at high pressure or temperature. DFT can also misrank two forms, as r²SCAN puts rutile above anatase, and hcp Co above bcc.", "The gap in r²SCAN is typically 20 to 30% too narrow, by our tests."], "caution": "Some of these results are doubtful; see the notes after them.", "structure": {"cell": {"a": 8.176, "b": 8.267, "c": 8.24}, "sites": [["Sr", "4c", 0, 0.0063, 0.25], ["Sr", "4c", 0, 0.5116, 0.25], ["Zr", "8d", 0.25, 0.25, 0], ["O", "8e", 0.2088, 0, 0], ["O", "8f", 0, 0.2882, 0.0443], ["O", "8g", 0.2036, 0.7453, 0.25]], "relaxed_in": "r²SCAN", "starting_structure": "a calculated one from the Materials Project"}, "values": {"has_imaginary_modes": true, "most_imaginary_frequency_cm-1": -82, "most_imaginary_at": "Γ", "highest_frequency_cm-1": 800, "optical_frequencies_at_gamma_cm-1": [-82, 73, 77, 87, 92, 102, 108, 113, 116, 117, 123, 127, 131, 138, 143, 147, 157, 164, 188, 192, 194, 206, 214, 216, 225, 231, 244, 252, 254, 258, 282, 285, 296, 309, 314, 317, 318, 327, 367, 380, 386, 398, 402, 436, 459, 475, 486, 495, 499, 514, 517, 547, 554, 556, 734, 769, 799], "frequencies_at_zone_boundary_cm-1": {"q = (1, 0, 0)": [32, 54, 69, 79, 91, 92, 97, 100, 102, 110, 113, 116, 120, 124, 137, 143, 148, 151, 152, 184, 185, 194, 195, 200, 216, 218, 229, 240, 242, 256, 264, 276, 280, 282, 284, 292, 296, 311, 320, 346, 362, 370, 380, 383, 416, 447, 453, 462, 468, 483, 485, 498, 501, 502, 553, 560, 716, 739, 766, 779], "q = (0, 0, 1/2)": [56, 56, 69, 69, 86, 86, 87, 87, 102, 102, 111, 111, 114, 114, 128, 128, 157, 157, 161, 161, 180, 180, 204, 204, 205, 205, 235, 235, 240, 240, 254, 254, 276, 276, 279, 279, 313, 313, 320, 320, 374, 374, 387, 387, 420, 420, 434, 434, 488, 488, 511, 511, 529, 529, 552, 552, 729, 729, 786, 786], "q = (1/2, 1/2, 1/2)": [67, 67, 76, 76, 82, 82, 89, 89, 100, 100, 108, 108, 120, 120, 140, 140, 168, 168, 178, 178, 203, 203, 223, 223, 224, 224, 230, 230, 254, 254, 269, 269, 280, 280, 282, 282, 325, 325, 336, 336, 346, 346, 361, 361, 421, 421, 441, 441, 520, 520, 522, 522, 534, 534, 535, 535, 761, 761, 762, 762], "q = (1/2, 1/2, 0)": [70, 72, 76, 79, 81, 86, 94, 94, 95, 105, 114, 124, 131, 132, 132, 138, 145, 154, 158, 181, 187, 192, 198, 214, 223, 225, 237, 245, 254, 256, 256, 261, 290, 291, 292, 296, 303, 306, 321, 332, 351, 362, 368, 375, 418, 421, 445, 451, 499, 499, 517, 518, 530, 531, 542, 543, 742, 742, 774, 774], "q = (1, 0, 1/2)": [72, 72, 77, 77, 93, 93, 96, 96, 108, 108, 114, 114, 135, 135, 140, 140, 141, 141, 173, 173, 179, 179, 199, 199, 235, 235, 236, 236, 255, 255, 280, 280, 289, 289, 306, 306, 310, 310, 322, 322, 345, 345, 365, 365, 438, 438, 457, 457, 474, 474, 495, 495, 537, 537, 543, 543, 745, 745, 762, 762]}, "dispersion_cm-1": {"(ζ, 0, 0)": {"ζ = 0": [-82, 0, 0, 0, 73, 85, 87, 92, 102, 108, 116, 117, 123, 127, 131, 138, 142, 143, 147, 157, 164, 188, 194, 206, 214, 216, 217, 225, 231, 252, 254, 258, 282, 285, 296, 304, 309, 314, 317, 327, 367, 380, 386, 398, 400, 402, 436, 459, 475, 486, 499, 514, 517, 547, 554, 556, 705, 734, 769, 799], "ζ = 1/2*": [-60, 68, 71, 85, 86, 90, 95, 99, 108, 111, 112, 116, 124, 130, 133, 136, 148, 150, 164, 171, 182, 190, 206, 207, 220, 223, 223, 234, 239, 257, 262, 278, 280, 285, 292, 293, 317, 322, 328, 332, 341, 341, 391, 393, 407, 429, 448, 451, 493, 499, 507, 519, 524, 527, 538, 562, 724, 751, 762, 795], "ζ = 1": [32, 54, 69, 79, 91, 92, 97, 100, 102, 110, 113, 116, 120, 124, 137, 143, 148, 151, 152, 184, 185, 194, 195, 200, 216, 218, 229, 240, 242, 256, 264, 276, 280, 282, 284, 292, 296, 311, 320, 346, 362, 370, 380, 383, 416, 447, 453, 462, 468, 483, 485, 498, 501, 502, 553, 560, 716, 739, 766, 779]}, "(0, ζ, 0)": {"ζ = 0": [-82, 0, 0, 0, 77, 87, 91, 92, 102, 108, 113, 116, 117, 123, 127, 131, 138, 147, 154, 157, 164, 189, 192, 194, 206, 214, 222, 231, 244, 246, 254, 258, 282, 285, 296, 307, 309, 317, 318, 327, 367, 375, 386, 398, 402, 404, 436, 465, 475, 486, 495, 499, 514, 547, 554, 556, 725, 734, 769, 799], "ζ = 1/2*": [49, 61, 68, 78, 84, 87, 97, 98, 103, 112, 115, 121, 124, 127, 134, 134, 140, 141, 163, 166, 183, 183, 194, 200, 218, 232, 234, 245, 248, 251, 256, 256, 265, 280, 286, 289, 309, 320, 321, 343, 347, 353, 374, 390, 413, 422, 452, 456, 469, 489, 491, 506, 522, 533, 534, 552, 736, 741, 757, 784], "ζ = 1": [32, 54, 69, 79, 91, 92, 97, 100, 102, 110, 113, 116, 120, 124, 137, 143, 148, 151, 152, 184, 185, 194, 195, 200, 216, 218, 229, 240, 242, 256, 264, 276, 280, 282, 284, 292, 296, 311, 320, 346, 362, 370, 380, 383, 416, 447, 453, 462, 468, 483, 485, 498, 501, 502, 553, 560, 716, 739, 766, 779]}, "(0, 0, ζ)": {"ζ = 0": [-82, 0, 0, 0, 73, 77, 92, 96, 102, 113, 116, 116, 117, 123, 127, 131, 143, 147, 151, 157, 164, 188, 192, 194, 206, 216, 225, 231, 244, 252, 254, 257, 282, 285, 296, 306, 309, 314, 317, 318, 367, 380, 386, 398, 402, 404, 436, 459, 475, 486, 495, 503, 517, 547, 554, 556, 720, 734, 769, 799], "ζ = 1/4*": [-53, 38, 40, 67, 77, 82, 86, 91, 102, 109, 112, 114, 115, 119, 120, 139, 146, 152, 160, 165, 175, 186, 188, 198, 209, 213, 221, 228, 237, 246, 250, 263, 277, 288, 295, 297, 303, 311, 317, 321, 368, 381, 383, 394, 408, 413, 432, 452, 481, 493, 501, 505, 515, 545, 551, 555, 723, 733, 774, 796], "ζ = 1/2": [56, 56, 69, 69, 86, 86, 87, 87, 102, 102, 111, 111, 114, 114, 128, 128, 157, 157, 161, 161, 180, 180, 204, 204, 205, 205, 235, 235, 240, 240, 254, 254, 276, 276, 279, 279, 313, 313, 320, 320, 374, 374, 387, 387, 420, 420, 434, 434, 488, 488, 511, 511, 529, 529, 552, 552, 729, 729, 786, 786]}}, "density_of_states": {"bin_width_cm-1": 40, "percent_of_modes": [0, 5, 14, 10, 8, 8, 9, 9, 5, 4, 4, 4, 6, 6, 0, 0, 0, 0, 4, 3], "percent_imaginary": 0.4}, "mean_frequency_cm-1": null, "zero_point_energy_meV_per_atom": null, "vibrational_entropy_J_per_K_mol_atoms": null, "isochoric_heat_capacity_J_per_K_mol_atoms": null}, "ground_state": {"method": "r²SCAN", "program": "our DFT code", "energy_above_hull_meV_per_atom": 7, "magnetic_order": "none"}, "notes_on_the_results": {"notes": ["There are imaginary modes at 1 of the 6 wavevectors that were calculated. The lowest calculated mode is 82i cm⁻¹ at Γ. It has 78% of its kinetic energy on O and 22% on Sr. O moves furthest. So the crystal would distort at 0 K, unless zero-point motion prevents it. Heat can make such a structure stable, which harmonic phonons can't show.", "The optical frequencies at Γ are without the shift of the longitudinal modes, which takes none above the highest.", "The sums over the modes don't count as values, since they need every mode to be real. With every imaginary mode, which is 0.4% of all, taken as a real one of the same size, the sums over the zone give a mean frequency of 296 cm⁻¹, a zero-point energy of 55.1 meV per atom, and at 298 K an entropy of 24.1 and a heat capacity of 20.5 J/(K·mol of atoms). The lowest gap in the spectrum runs from 563 to 705 cm⁻¹.", "The remaining notes are on the crystal's structure and ground state.", "The crystal lies 7 meV per atom above another structure of this formula, a measured one (COD 1528398) in space group Pnma."]}, "run_times": {"this_property": ["Our DFT code, r²SCAN single point, 23 runs (20 atoms, 32 k-points): 14 to 20 s each on 4 vCPUs (AMD EPYC), summing to 6.7 min.", "Our DFT code, r²SCAN single point, 60 runs (40 atoms, 16 k-points): 12 to 18 s each on 16 vCPUs (AMD EPYC), summing to 15 min.", "Our DFT code, r²SCAN DFPT permittivity and Born charges with their ground state (20 atoms, 32 k-points, further k-points of its own for the field's response): 16 s on 16 vCPUs (AMD EPYC).", "phonopy, phonon spectrum and thermal properties from given force constants (20 atoms): 4 s on 4 vCPUs (AMD EPYC).", "phonopy, phonon density of states from given force constants (20 atoms): 2 s on 4 vCPUs (AMD EPYC).", "phonopy, phonon dispersion from given force constants (20 atoms): 2 s on 4 vCPUs (AMD EPYC).", "Together these used 4.5 vCPU-hours."]}}